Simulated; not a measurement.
{"formula": "SrIr2Zn3", "space_group": "Cmcm", "property": "Bader charges", "method": {"name": "r²SCAN, with Bader's analysis of the density", "program": "our DFT code", "known_error": "In our tests on over 100 crystals, our DFT code's and VASP's mean charges of an element differed by 0.01 e in the median, and by about 0.3 e at most, in perchlorates, where our DFT code's match a calculation with all the electrons."}, "notes": ["Sites are numbered by element in the order of the structure's list, and are given only where an element's atoms differ by 0.05 e or more.", "A Bader charge is not an oxidation state: in a salt it's usually smaller, and in an alloy it also counts how the atoms share the space.", "Our own script averages the atoms' charges, and gives any maximum of the density on a bond between two like atoms of a non-metal or metalloid to those atoms.", "Electrons between the atoms, as in an electride, count as an atom's unless the density has a maximum there.", "The values leave out spin–orbit coupling."], "structure": {"cell": {"a": 9.743, "b": 8.091, "c": 5.654}, "sites": [["Sr", "4c", 0, 0.1597, 0.25], ["Ir", "8e", 0.2866, 0, 0], ["Zn", "4c", 0, 0.5452, 0.25], ["Zn", "8g", 0.1985, 0.7659, 0.25]], "relaxed_in": "r²SCAN", "starting_structure": "a calculated one from the Open Quantum Materials Database"}, "values": {"mean_charges_e": {"Sr": 1.41, "Ir": -1.06, "Zn": 0.24}, "charges_of_unlike_sites_e": {"Zn1": 0.31, "Zn2": 0.2}, "mean_basin_volumes_Å3": {"Sr": 19.3, "Ir": 23.6, "Zn": 15.0}}, "ground_state": {"method": "r²SCAN", "program": "our DFT code", "energy_above_hull_meV_per_atom": 8, "magnetic_order": "none"}, "notes_on_the_results": {"notes": ["The remaining notes are on the crystal's structure and ground state.", "The crystal lies 8 meV per atom above another structure of this formula, one built by analogy with a form of LaIr₂Zn₃, in space group P6/mmm."]}, "run_times": {"this_property": ["Our DFT code, r²SCAN single point with Bader charges (12 atoms, 420 k-points): 21 s on 16 vCPUs (AMD EPYC)."]}}